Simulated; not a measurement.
{"formula": "Tl2PdBr2Cl2", "space_group": "Cmmm", "property": "orbital make-up of the electronic states", "method": {"name": "r²SCAN+rVV10, with Löwdin's projections of the states", "program": "our DFT code", "known_error": "In our tests on 61 crystals, our DFT code and VASP agreed within 0.05 eV on a centre and 1 point on a share nine times in ten, but another choice of orbitals often changes a share by 10 to 60% of itself, and typically moves a centre by 0.1 eV, or by 0.3 for an early metal's d and 0.7 for a metal's p."}, "notes": ["Our DFT code projects the states on free atoms' orbitals, made orthogonal by Löwdin's method, and our own script averages over energy, so counts and shares are approximate.", "A shell's centre is the mean energy of the middle 80% of its filled states, over all its element's atoms, and its marks are the means around their 10% and 90% points. Its count includes its share of the bonds, so a formally empty shell has one too.", "The shares of the highest filled and the lowest empty state are means over any states that are degenerate with them. Those within 0.3 eV can differ, since a flatter band nearby can outweigh that state.", "The rest of the states lies in shells that aren't named, such as most elements' outer s, or in no orbital, as between the atoms. Most metals' empty p shells aren't projected on, so their neighbours' counts and shares take in part of that weight.", "These states are calculated without spin–orbit coupling, which would split Br 4p and Tl 6p."], "caution": "The crystal's structure or ground state is in some doubt; see the notes after the results.", "structure": {"cell": {"a": 9.731, "b": 10.631, "c": 4.213}, "sites": [["Tl", "4e", 0.25, 0.25, 0], ["Pd", "2c", 0.5, 0, 0.5], ["Br", "4h", 0.2475, 0, 0.5], ["Cl", "4j", 0, 0.2825, 0.5]], "relaxed_in": "r²SCAN+rVV10", "starting_structure": "a calculated one, made by putting other elements into a structure from the Materials Project or the Crystallography Open Database and relaxing it with the learned potential PET-OMat"}, "values": {"filled_shells": {"Tl 6s": {"electrons_per_atom": 2.0, "centre_eV": -3.76, "lower_mark_eV": -5.5, "upper_mark_eV": -0.9}, "Tl 6p": {"electrons_per_atom": 0.8, "centre_eV": null, "lower_mark_eV": null, "upper_mark_eV": -1.3}, "Pd 4d": {"electrons_per_atom": 8.8, "centre_eV": -2.16, "lower_mark_eV": -4.8, "upper_mark_eV": -0.8}, "Br 4p": {"electrons_per_atom": 5.3, "centre_eV": -2.47, "lower_mark_eV": -4.6, "upper_mark_eV": -0.9}, "Cl 3p": {"electrons_per_atom": 5.4, "centre_eV": -3.17, "lower_mark_eV": -5.1, "upper_mark_eV": -1.2}}, "shares_within_0.3_eV_of_the_valence_band_top_percent": {"Br 4p": 35, "Tl 6s": 26, "Pd 4d": 19, "Cl 3p": 17, "Tl 6p": 2, "the rest": 1}, "shares_within_0.3_eV_of_the_conduction_band_bottom_percent": {"Pd 4d": 44, "Br 4p": 23, "Cl 3p": 19, "Tl 6p": 6, "the rest": 8}, "shares_of_the_highest_filled_state_percent": {"Br 4p": 35, "Tl 6s": 29, "Cl 3p": 18, "Pd 4d": 17, "the rest": 1}, "shares_of_the_lowest_empty_state_percent": {"Pd 4d": 45, "Br 4p": 20, "Cl 3p": 16, "Tl 6p": 10, "the rest": 9}}, "ground_state": {"method": "r²SCAN+rVV10", "program": "our DFT code", "energy_above_hull_meV_per_atom": 10, "magnetic_order": "none"}, "notes_on_the_results": {"notes": ["Part of Tl 6p lies far down, among the s bands, which pull its lower mark down to −15.3 eV, and can pull its centre too, which comes out at −5.14 eV, so neither is given as a value.", "Energies are from the valence-band top, and states are counted down to −12 eV, or −17 for Tl 6s, Tl 6p, Br 4p and Cl 3p. A shell may have gaps between its marks, so its centre is a mean and needn't be a level. Weight in a distant band can pull a mark far out, and the centre too.", "The remaining notes are on the crystal's structure and ground state.", "In our tests on compounds of Rh, Ir, Pd, Pt or Au with oxygen or a halogen, so narrow a gap in r²SCAN+rVV10 was typically 45 to 65% narrower than HSE06's, which may itself be too wide."]}, "run_times": {"this_property": ["Our DFT code, r²SCAN+rVV10 single point with density of states (7 atoms, 112 k-points, 832-point k-mesh for the density of states): 10 s on 16 vCPUs (AMD EPYC)."]}}